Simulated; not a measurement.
{"defect": "a vacancy of N", "place": "1.5 Å into the GaN from interface 1, the Ga face, (0001), of GaN under Al₂SiO₅", "stack": "Al₂SiO₅ on GaN(0001)", "series": ["the N vacancy in a stack of Al₂SiO₅ on GaN(0001), by its depth at interface 1, the Ga face, (0001), of GaN under Al₂SiO₅"], "model": "The clean cell has 275 atoms and is 11.5 × 11.5 Å in the plane. It repeats 13 Å of GaN and 11 Å of amorphous Al₂SiO₅, with no vacuum. The cell is a periodic stack of 13 Å of GaN(0001), at its own r²SCAN lattice in the plane, and 11 Å of amorphous Al₂SiO₅, of about 2.8 g/cm³. The channel's two faces have 14 Ga–O, 7 N–Al, 5 N–Si, 3 N–H and 1 Ga–H bonds. The film has just enough oxygen to close every shell. The learned potentials NEP89 and PET-MAD melted the film and cooled it over about 110 ps, with restraints that kept the faces' chosen bonds, the layers and a small dipole, and kept it from crystallising. It was chosen from several such quenches for a clean gap and a weak field in the channel, in r²SCAN. r²SCAN made and undid 12 defects in it, to let it settle, and relaxed its atoms and its period. A real interface has many local structures, and this is only one model.", "method": "Plane-wave PAW DFT in our DFT code, with waves that fade out about a cutoff of 510 eV and end at 561, the one k-point (¼, ¼, ¼) and 0.01 eV of Gaussian smearing. The meta-GGA r²SCAN and the screened hybrid HSE06 each relaxed all the atoms, at a fixed lattice. The learned potential PET-MAD, which knows no charge, relaxed 86 starts near this site and proposed 32 forms. Rough neutral single points, and then the relaxed states' orbitals, suggested which charges could be stable with the Fermi level between about -0.8 and 4.8 eV on HSE06's scale below. No charge past ±4 was tried, nor past ±2 in a cell that differs from the clean one only by an O atom or an added H. r²SCAN relaxed the likeliest forms, and some that were built by rule, with the charge +3, +2, +1, 0, −1, −2, −3 or −4. In each charge that it held, it also relaxed any new form among the lowest two that another learned potential found from those forms and 32 or more distortions. That search had two rounds, whose starts and forms are counted together, repeats included. The second had more and other distortions, and handed up to twice as many forms to r²SCAN. In the end, in the model of the images, one Gaussian and its dipole were replaced, unless that gave a lower energy, by three Gaussian charges of either sign, at the defect's centre and 4 Å above and below it, which add up to its own and are fitted to the far atoms' potential. The forms were then ranked again. HSE06 relaxed the lowest of them and further starts, with the charge +3, +2, +1, 0, −1, −2 or −3. Each charge's lowest state was then solved again, in every functional, with a free spin and a search for lower electronic states. A charge counts only if it stays at the defect. Its periodic images are removed by this study's own solution of Komsa and Pasquarello's model, with a Gaussian charge and a fitted dipole between layers of calculated permittivity, lined up at the far atoms. As a check, HSE06 relaxed each state again in a cell of twice the area, without that search. A layer's band edges are calculated apart, in the same functional on a k-mesh, and lined up by the potential at its inner atoms. They are the bulk material's, and lack a thin layer's confinement, though a monolayer's are those of the lone sheet. A crystal's have r²SCAN's shift from spin–orbit coupling, which nothing else has, and a glass's lie in the tails of its bands. No energy has vibrations or temperature.", "known_errors": "Against 10 measured levels of dangling bonds at Si and SiC under SiO₂, HSE06 was 0.58 eV off on average (28% of the gap). That failed our check, as it did no better between like cases than predicting no change. On Si its +1/0 levels were on average 0.31 eV too low (28%), and its 0/−1 levels 0.13 eV too high (12%). On SiC those of a C adatom over a second-layer C, which may not be the measured centre, were 2.01 eV too high (62%). On the hollow site, which was tried afterwards, its +1/0 level was 0.43 eV too low (13%), and its 0/−1 level 0.92 eV too high (28%). Against 46 measured levels of main-group defects in bulk crystals, placed in the middle of such stacks' channels, HSE06 gave a value for 43, and was 0.13 eV off on average (7% of the gap). That missed our marks, but beat predicting no change between like cases. Against 24 measured levels of transition metals placed likewise, HSE06 was 0.18 eV off on average (13% of the gap). That passed our check. Against 9 measured levels in insulators, which are less surely assigned, HSE06 gave a value for 7, and was 0.54 eV off on average (8% of the insulator's calculated gap), mostly too low. That missed our marks, but beat predicting no change between like cases. Against 36 measured valence offsets at insulators, HSE06 was 0.73 eV off on average (36% of their size), mostly too low. That missed our marks, but beat predicting no change between like cases. HSE06's isotropic hyperfine couplings were a median of 22% from 9 measured ones. That missed our marks, but beat predicting no change between like cases. A 4×4 k-mesh moved r²SCAN's formation energies of seven defects by up to 0.03 eV (about 1%) in a stack on Si that is 12 Å wide, and a Si vacancy's by 0.18 eV (about 5%) in one of 11 Å. The search for forms had one round unless the method says two, and it can miss a lower one, above all in a glass. After one round, a harder search put some charge over 0.1 eV lower in r²SCAN in 18 of 70 random defects, by 0.55 eV on average (19% of those formation energies) and up to 1.3. After two, a third round did so in 8 of 50 others, by 0.47 eV on average (23% of those formation energies) and up to 1.0. A state with fewer than two unpaired electrons had our DFT code's light search for lower electronic states, and its standard one lowered none of 180 such states. In 139 defects, VASP's r²SCAN levels on the same structures differed by 0.02 eV on average (0.8% of the first layer's HSE06 gap).", "notes": ["In HSE06's charge +3, +2 and +1 a neighbouring O has moved into the vacant site and left its own, which makes another defect. So a level between such a charge and another joins two different defects.", "In HSE06 these atoms have left their sites in the clean stack, by up to 2.6 Å: in charge +3, O217; in charge +2, O158 and O217. The energies and levels of such a charge include that rearrangement.", "In HSE06's charge +2 the stack has rebonded well beyond the defect, and an atom over 5 Å away has moved by over 1 Å. Its energy and levels include that rearrangement.", "A cell of twice the area moves HSE06's energy of charge +3 by -0.42 eV and +2 by -0.20 eV, so the values aren't converged to better than that.", "In a cell of twice the area, charge +3 and +2 relaxed to other bonds, which is part of its change there.", "In a cell of twice the area, charge −2 didn't stay at the defect or gave no result, so it may be bound only by the small cell.", "At a level outside the gap of GaN, one of the two charges would in time give its carrier to those bands. It stays at the defect here, since this thin cell's gap is wider or its own atoms hold it."], "conventions": "Edges, levels and orbitals count from each functional's own valence edge of GaN, where that layer comes nearest to the defect. A formation energy has the Fermi level there, and exchanges atoms with N₂ molecules. Atoms keep their numbers in the clean stack. The near atoms' places count from the defect's centre, with z across the layers. Each is at its periodic image nearest that, so a bond may cross the cell's edge. An IAO charge is an atom's charge in our DFT code's intrinsic atomic orbitals. A distortion includes any shift of whole layers against each other, which so small a cell can exaggerate.", "the_site_in_the_clean_stack_in_HSE06": {"atoms": [{"atom": "N122", "bonds_angstrom": ["Ga 1.931", "Ga 1.934", "Ga 1.970", "Ga 1.975"], "bond_angles_degrees": [105.1, 106.7, 109.3, 111.9, 111.9, 111.9], "iao_charge": -0.86}], "distances_between_its_neighbours_angstrom": [3.1, 3.13, 3.19, 3.2, 3.24, 3.27]}, "band_edges_eV": {"HSE06": {"GaN": {"valence": 0.0, "conduction": 3.21}, "amorphous Al₂SiO₅": {"valence": -0.78, "conduction": 4.93}}, "HISS": {"GaN": {"valence": 0.0, "conduction": 4.06}, "amorphous Al₂SiO₅": {"valence": -1.03, "conduction": 5.73}}, "TASK": {"GaN": {"valence": 0.0, "conduction": 3.11}, "amorphous Al₂SiO₅": {"valence": -0.62, "conduction": 5.9}}, "r²SCAN": {"GaN": {"valence": 0.0, "conduction": 2.36}, "amorphous Al₂SiO₅": {"valence": -0.51, "conduction": 4.11}}, "G₀W₀ from HSE06, in the bulk crystal, on HSE06's scale, with no like correction to the defect's levels": {"known_error": "G₀W₀'s edges aren't shown to be better than the hybrids'. It has no vertex terms or vibrations, its gap of Si is 1.41 eV, or 26% over the 1.12 measured at room temperature, and a start from r²SCAN made seven crystals' gaps 6 to 15% narrower.", "GaN": {"valence": -0.8, "conduction": 3.11}}}, "lowest held charges as the Fermi level rises through the gap of GaN": {"HSE06": ["+3", "+1", "−1"], "HISS": ["+3", "+1", "−1"], "TASK": ["+3", "+1", "−1"], "r²SCAN": ["+3", "+1"]}, "charge_transition_levels": [{"charges": "+3/+2", "eV": {"HSE06": 2.47, "HISS": 2.93, "TASK": 1.97, "r²SCAN": 1.81}, "against GaN": {"in the gap": ["HSE06", "HISS", "TASK", "r²SCAN"]}, "in_HSE06": {"both_charges_can_be_the_lowest": false, "mass_weighted_distortion_angstrom_root_u": 6.9, "note": "The two charges differ in their bonds, so the distortion and any relaxation energy include that rebonding, which may have a barrier.", "from the edges of GaN, eV": {"over_valence": 2.47, "under_conduction": 0.74}, "from the edges of amorphous Al₂SiO₅, eV": {"over_valence": 3.25, "under_conduction": 2.46}, "at the fixed atoms of charge +2": {"vertical_level_eV": 0.84, "relaxation_energy_eV": 1.63}, "eV in a cell of twice the area": 2.69}}, {"charges": "+3/+1", "eV": {"HSE06": 2.12, "HISS": 2.6, "TASK": 1.85, "r²SCAN": 1.52}, "against GaN": {"in the gap": ["HSE06", "HISS", "TASK", "r²SCAN"]}, "in_HSE06": {"both_charges_can_be_the_lowest": true, "mass_weighted_distortion_angstrom_root_u": 20.4, "note": "The two charges differ in their bonds, so the distortion and any relaxation energy include that rebonding, which may have a barrier.", "from the edges of GaN, eV": {"over_valence": 2.12, "under_conduction": 1.09}, "from the edges of amorphous Al₂SiO₅, eV": {"over_valence": 2.9, "under_conduction": 2.81}, "eV in a cell of twice the area": 2.28}}, {"charges": "+2/+1", "eV": {"HSE06": 1.77, "HISS": 2.27, "TASK": 1.73, "r²SCAN": 1.24}, "against GaN": {"in the gap": ["HSE06", "HISS", "TASK", "r²SCAN"]}, "in_HSE06": {"both_charges_can_be_the_lowest": false, "mass_weighted_distortion_angstrom_root_u": 20.7, "note": "The two charges differ in their bonds, so the distortion and any relaxation energy include that rebonding, which may have a barrier.", "from the edges of GaN, eV": {"over_valence": 1.77, "under_conduction": 1.44}, "from the edges of amorphous Al₂SiO₅, eV": {"over_valence": 2.56, "under_conduction": 3.16}, "at the fixed atoms of charge +2": {"vertical_level_eV": 3.27, "relaxation_energy_eV": 1.5}, "at the fixed atoms of charge +1": {"vertical_level_eV": -0.08, "relaxation_energy_eV": 1.85}, "eV in a cell of twice the area": 1.87}}, {"charges": "+1/0", "eV": {"HSE06": 3.39, "HISS": 3.92, "TASK": 2.81, "r²SCAN": 2.69}, "against GaN": {"over the conduction edge": ["HSE06", "r²SCAN"], "in the gap": ["HISS", "TASK"]}, "in_HSE06": {"both_charges_can_be_the_lowest": false, "mass_weighted_distortion_angstrom_root_u": 16.8, "note": "The two charges differ in their bonds, so the distortion and any relaxation energy include that rebonding, which may have a barrier.", "from the edges of GaN, eV": {"over_valence": 3.39, "under_conduction": -0.18}, "from the edges of amorphous Al₂SiO₅, eV": {"over_valence": 4.17, "under_conduction": 1.54}, "at the fixed atoms of charge 0": {"vertical_level_eV": 1.77, "relaxation_energy_eV": 1.61}, "eV in a cell of twice the area": 3.47}}, {"charges": "+1/−1", "eV": {"HSE06": 3.07, "HISS": 3.59, "TASK": 2.55, "r²SCAN": 2.44}, "against GaN": {"in the gap": ["HSE06", "HISS", "TASK"], "over the conduction edge": ["r²SCAN"]}, "in_HSE06": {"both_charges_can_be_the_lowest": true, "mass_weighted_distortion_angstrom_root_u": 17.9, "note": "The two charges differ in their bonds, so the distortion and any relaxation energy include that rebonding, which may have a barrier.", "from the edges of GaN, eV": {"over_valence": 3.07, "under_conduction": 0.14}, "from the edges of amorphous Al₂SiO₅, eV": {"over_valence": 3.86, "under_conduction": 1.86}, "eV in a cell of twice the area": 3.12}}, {"charges": "0/−1", "eV": {"HSE06": 2.76, "HISS": 3.26, "TASK": 2.28, "r²SCAN": 2.19}, "against GaN": {"in the gap": ["HSE06", "HISS", "TASK", "r²SCAN"]}, "in_HSE06": {"both_charges_can_be_the_lowest": false, "mass_weighted_distortion_angstrom_root_u": 3.7, "from the edges of GaN, eV": {"over_valence": 2.76, "under_conduction": 0.45}, "from the edges of amorphous Al₂SiO₅, eV": {"over_valence": 3.55, "under_conduction": 2.17}, "at the fixed atoms of charge 0": {"vertical_level_eV": 3.72, "relaxation_energy_eV": 0.96}, "at the fixed atoms of charge −1": {"vertical_level_eV": 1.85, "relaxation_energy_eV": 0.91}, "eV in a cell of twice the area": 2.76}}, {"charges": "−1/−2", "eV": {"HSE06": 4.36, "HISS": 5.05, "TASK": 4.16}, "against GaN": {"over the conduction edge": ["HSE06", "HISS", "TASK"]}, "in_HSE06": {"both_charges_can_be_the_lowest": true, "from the edges of GaN, eV": {"over_valence": 4.36, "under_conduction": -1.15}, "from the edges of amorphous Al₂SiO₅, eV": {"over_valence": 5.14, "under_conduction": 0.58}, "at the fixed atoms of charge −2": {"vertical_level_eV": 3.82, "relaxation_energy_eV": 0.53}}}, {"charges": "−2/−3", "eV": {"HSE06": 4.41, "HISS": 4.82, "TASK": 3.96}, "against GaN": {"over the conduction edge": ["HSE06", "HISS", "TASK"]}, "in_HSE06": {"both_charges_can_be_the_lowest": true, "note": "The two charges differ in their bonds, so the distortion and any relaxation energy include that rebonding, which may have a barrier.", "from the edges of GaN, eV": {"over_valence": 4.41, "under_conduction": -1.2}, "from the edges of amorphous Al₂SiO₅, eV": {"over_valence": 5.19, "under_conduction": 0.52}, "at the fixed atoms of charge −3": {"vertical_level_eV": 3.34, "relaxation_energy_eV": 1.07}}}], "U = E(q+1) + E(q−1) − 2E(q), in eV, by q": {"+2": {"HSE06": -0.7, "HISS": -0.65, "TASK": -0.24, "r²SCAN": -0.57}, "+1": {"HSE06": 1.62, "HISS": 1.64, "TASK": 1.09, "r²SCAN": 1.46}, "0": {"HSE06": -0.63, "HISS": -0.66, "TASK": -0.53, "r²SCAN": -0.51}, "−1": {"HSE06": 1.59, "HISS": 1.79, "TASK": 1.88}, "−2": {"HSE06": 0.05, "HISS": -0.23, "TASK": -0.2}}, "charge_states": [{"charge": "+3", "formation_energy_eV": {"HSE06": -3.65, "HISS": -4.62, "r²SCAN": -1.69}, "in_HSE06": {"net_spin_moment_mu_B": 0, "atoms": [{"atom": "Ga140", "bonds_angstrom": {"N126": 1.872, "O155": 1.89, "N127": 1.904, "O152": 1.98}, "bond_angles_degrees": [100.4, 106.8, 109.3, 110.7, 112.8, 116.0], "iao_charge": 0.98, "iao_charge_in_the_clean_stack": 0.93}, {"atom": "Ga137", "bonds_angstrom": {"O217": 1.875, "N123": 1.884, "N121": 1.888, "O152": 1.976}, "bond_angles_degrees": [99.6, 103.9, 107.6, 111.2, 112.3, 119.8], "iao_charge": 0.98, "iao_charge_in_the_clean_stack": 0.92}, {"atom": "Ga107", "bonds_angstrom": {"N98": 1.897, "N95": 1.904, "N92": 1.91, "O152": 2.09}, "bond_angles_degrees": [103.9, 104.5, 105.0, 113.5, 113.9, 114.6], "iao_charge": 0.9, "iao_charge_in_the_clean_stack": 0.85}, {"atom": "Ga143", "bonds_angstrom": {"O158": 1.852, "N129": 1.919, "N125": 1.936, "O152": 2.077}, "bond_angles_degrees": [94.5, 104.9, 105.8, 111.0, 115.4, 121.8], "iao_charge": 1.02, "iao_charge_in_the_clean_stack": 0.95}, {"atom": "O152", "bonds_angstrom": {"Ga137": 1.976, "Ga140": 1.98, "Ga143": 2.077, "Ga107": 2.09}, "bond_angles_degrees": [103.5, 105.5, 109.7, 110.4, 112.6, 115.0], "iao_charge": -0.7, "iao_charge_in_the_clean_stack": -0.84}, {"atom": "Al189", "bonds_angstrom": {"O155": 1.759, "O217": 1.767, "O267": 1.796, "O156": 1.883}, "bond_angles_degrees": [82.1, 95.1, 99.1, 112.6, 115.9, 130.7], "iao_charge": 1.39, "iao_charge_in_the_clean_stack": 1.34}, {"atom": "Al195", "bonds_angstrom": {"O163": 1.794, "O151": 1.797, "O182": 1.824, "O217": 1.825}, "bond_angles_degrees": [89.7, 98.2, 99.4, 102.2, 128.7, 145.0], "iao_charge": 1.39, "iao_charge_in_the_clean_stack": 1.35}, {"atom": "O154", "bonds_angstrom": {"Si238": 1.575, "Ga139": 1.823}, "bond_angles_degrees": [144.5], "iao_charge": -0.86, "iao_charge_in_the_clean_stack": -0.85}], "distances_across_the_defect_angstrom": {"Ga137–Ga107": 3.19, "Ga140–Ga107": 3.24, "Ga137–Ga143": 3.31, "Ga140–Ga143": 3.33, "Ga140–Ga137": 3.34, "Ga107–Ga143": 3.47}, "new_bonds_angstrom": {"Ga107–O152": 2.09, "Ga137–O217": 1.88, "Ga140–O152": 1.98, "Ga143–O152": 2.08, "Al176–O226": 2.03, "O182–Si258": 1.73, "Al195–O217": 1.82, "O198–Al246": 2.06, "O219–Al232": 1.94, "O266–Al271": 1.99}, "broken_bonds_angstrom": {"O152–Al189": 3.29, "O152–Al195": 4.3, "O154–Al235": 2.61, "Al178–O219": 2.97, "O183–Al234": 2.62, "Al184–O251": 2.62, "O217–Si258": 3.21, "O240–Al271": 3.33}, "largest_move_of_a_host_atom_angstrom": {"within 5 Å": 3.0, "beyond": 1.0}, "included_correction_for_periodic_images_eV": 1.25, "near_atoms_angstrom": {"O152": [0.0, 0.05, -0.02], "Ga140": [1.84, 0.57, 0.5], "Ga137": [-1.4, 1.37, 0.44], "Ga143": [-0.49, -1.79, 0.8], "Ga107": [-0.02, 0.03, -2.11], "O158": [-0.44, -1.19, 2.55], "O217": [-1.34, 1.26, 2.31], "O155": [1.83, 0.82, 2.37], "N129": [0.83, -3.0, 0.11], "N98": [-0.47, -1.76, -2.56], "N126": [3.07, -0.72, -0.06], "N125": [-2.25, -2.23, 0.12], "N92": [-1.35, 1.31, -2.57], "N95": [1.74, 0.55, -2.62], "N127": [2.17, 2.35, -0.09], "N121": [-3.13, 0.76, 0.0], "N123": [-0.88, 3.11, -0.05], "Al189": [0.29, 1.42, 2.96], "O156": [0.62, 3.22, 2.5], "Al195": [-2.93, 0.75, 3.06], "O151": [-4.05, -0.55, 2.54], "O182": [-2.02, -0.05, 4.42], "Ga139": [-2.7, -4.1, 0.5], "O267": [0.4, 2.09, 4.63], "O163": [-3.94, 2.16, 2.59], "O154": [-2.78, -4.56, 2.26], "Si238": [-2.82, -4.01, 3.73]}}, "change of HSE06's formation energy in a cell of twice the area, eV": -0.42, "higher_forms_without_the_electronic_search": {"r²SCAN": [{"eV_higher": 1.32, "net_spin_moment_mu_B": 0, "new_bonds_angstrom": {"Ga107–O152": 2.09, "Ga137–O217": 2.21, "Ga140–O152": 1.99, "Ga143–O152": 2.08, "Al174–O251": 2.2, "Al195–O270": 1.9, "O266–Al271": 2.09}, "broken_bonds_angstrom": {"O152–Al189": 3.55, "O152–Al195": 5.53, "Al184–O251": 2.73, "O240–Al271": 3.19}}, {"eV_higher": 1.43, "net_spin_moment_mu_B": 0, "new_bonds_angstrom": {"Ga107–O155": 2.27, "Ga137–O155": 2.01, "Ga143–O155": 2.12, "Al174–O251": 2.15, "O182–Al189": 1.87, "Al192–O249": 1.92, "O198–Al246": 2.12, "O266–Al271": 2.02}, "broken_bonds_angstrom": {"O154–Al235": 2.83, "O155–Al189": 3.9, "O155–Al192": 6.0, "O156–Al189": 2.83, "O183–Al234": 2.68, "Al184–O251": 2.73, "O240–Al271": 3.31}}, {"eV_higher": 1.56, "net_spin_moment_mu_B": 0, "new_bonds_angstrom": {"Ga107–O155": 2.29, "Ga137–O155": 2.0, "Ga143–O155": 2.12, "Al192–O249": 1.99, "Al192–O270": 2.16}, "broken_bonds_angstrom": {"O155–Al189": 3.62, "O155–Al192": 6.05, "Al184–O251": 2.52}}, {"eV_higher": 3.77, "net_spin_moment_mu_B": 0, "new_bonds_angstrom": {"Ga143–O154": 2.11, "Al206–O249": 2.11, "Al231–O256": 2.18}, "broken_bonds_angstrom": {"O154–Al235": 2.8, "O219–Al222": 2.62}}]}}, {"charge": "+2", "formation_energy_eV": {"HSE06": -1.18, "HISS": -1.69, "r²SCAN": 0.11}, "in_HSE06": {"net_spin_moment_mu_B": 1, "atoms": [{"atom": "Ga140", "bonds_angstrom": {"O155": 1.868, "N126": 1.884, "N127": 1.906, "O152": 1.957}, "bond_angles_degrees": [98.6, 107.2, 110.6, 111.1, 112.9, 115.8], "iao_charge": 0.98, "iao_charge_in_the_clean_stack": 0.93}, {"atom": "Ga137", "bonds_angstrom": {"O217": 1.857, "N123": 1.892, "N121": 1.906, "O152": 1.958}, "bond_angles_degrees": [102.9, 103.9, 107.5, 111.6, 112.5, 117.5], "iao_charge": 0.98, "iao_charge_in_the_clean_stack": 0.92}, {"atom": "Ga107", "bonds_angstrom": {"N98": 1.912, "N95": 1.913, "N92": 1.917, "O152": 2.009}, "bond_angles_degrees": [104.2, 104.7, 107.9, 112.6, 113.1, 113.4], "iao_charge": 0.9, "iao_charge_in_the_clean_stack": 0.85}, {"atom": "Ga143", "bonds_angstrom": {"N129": 1.957, "N125": 1.983, "O152": 2.249}, "bond_angles_degrees": [103.2, 103.6, 111.3], "iao_charge": 0.7, "iao_charge_in_the_clean_stack": 0.95}, {"atom": "O158", "bonds_angstrom": {"Si258": 1.586, "Al189": 1.739}, "bond_angles_degrees": [127.0], "iao_charge": -0.9, "iao_charge_in_the_clean_stack": -0.85}, {"atom": "O152", "bonds_angstrom": {"Ga140": 1.957, "Ga137": 1.958, "Ga107": 2.009, "Ga143": 2.249}, "bond_angles_degrees": [105.9, 108.0, 108.2, 108.9, 109.9, 115.9], "iao_charge": -0.7, "iao_charge_in_the_clean_stack": -0.84}, {"atom": "Al189", "bonds_angstrom": {"O158": 1.739, "O155": 1.793, "O267": 1.837, "O217": 1.837}, "bond_angles_degrees": [91.4, 96.7, 110.1, 110.8, 116.4, 129.0], "iao_charge": 1.34, "iao_charge_in_the_clean_stack": 1.34}, {"atom": "Al195", "bonds_angstrom": {"O151": 1.803, "O217": 1.805, "O163": 1.817, "O182": 1.842}, "bond_angles_degrees": [94.1, 98.2, 98.8, 102.5, 126.4, 141.9], "iao_charge": 1.38, "iao_charge_in_the_clean_stack": 1.35}], "distances_across_the_defect_angstrom": {"Ga137–Ga107": 3.21, "Ga140–Ga107": 3.23, "Ga140–Ga137": 3.32, "Ga137–Ga143": 3.36, "Ga140–Ga143": 3.41, "Ga107–Ga143": 3.49}, "new_bonds_angstrom": {"Ga107–O152": 2.01, "Ga137–O217": 1.86, "Ga140–O152": 1.96, "Ga143–O152": 2.25, "O158–Al189": 1.74, "Al176–O226": 2.0, "O182–Si258": 1.75, "Al195–O217": 1.81, "O198–Al246": 2.1, "O219–Al232": 1.95, "O266–Al271": 2.02}, "broken_bonds_angstrom": {"Ga143–O158": 2.88, "O152–Al189": 3.33, "O152–Al195": 4.39, "O154–Al235": 2.73, "Al178–O219": 2.97, "O183–Al234": 2.68, "Al184–O251": 2.63, "O217–Si258": 3.24, "O240–Al271": 3.24}, "largest_move_of_a_host_atom_angstrom": {"within 5 Å": 3.04, "beyond": 1.17}, "hirshfeld_spins": {"Ga143": 0.47, "N125": 0.1, "N129": 0.09}, "hyperfine_couplings_MHz": [{"atom": "Ga143", "isotope": "Ga-69", "isotropic": 4492.7, "principal_values": [4407.2, 4421.1, 4649.8]}, {"atom": "O152", "isotope": "O-17", "isotropic": -85.8, "principal_values": [-99.6, -79.1, -78.8]}, {"atom": "O158", "isotope": "O-17", "isotropic": -55.2, "principal_values": [-70.1, -47.7, -47.7]}, {"atom": "N125", "isotope": "N-14", "isotropic": 55.3, "principal_values": [49.9, 50.2, 66.0]}], "localised_orbitals": [{"eV": 1.29, "spin": "up", "filling": 1.0, "share_on_the_near_atoms": 0.76, "largest_shares": {"Ga143": 0.44, "N125": 0.11, "N129": 0.1, "O158": 0.08}}, {"eV": 3.02, "spin": "down", "filling": 0.0, "share_on_the_near_atoms": 0.6, "largest_shares": {"Ga143": 0.28, "N125": 0.08, "N129": 0.07, "O152": 0.06}}], "included_correction_for_periodic_images_eV": 0.55, "near_atoms_angstrom": {"O152": [0.03, 0.14, -0.09], "Ga140": [1.84, 0.59, 0.49], "Ga137": [-1.39, 1.36, 0.49], "Ga143": [-0.5, -1.87, 0.79], "Ga107": [-0.01, 0.03, -2.09], "O217": [-1.36, 1.19, 2.34], "O155": [1.91, 0.9, 2.33], "N126": [3.07, -0.72, -0.08], "N98": [-0.47, -1.76, -2.58], "N129": [0.86, -3.06, 0.03], "N92": [-1.36, 1.3, -2.6], "N125": [-2.29, -2.25, 0.04], "N121": [-3.12, 0.75, -0.01], "N95": [1.75, 0.55, -2.64], "N123": [-0.88, 3.1, -0.05], "N127": [2.19, 2.37, -0.11], "Al189": [0.3, 1.02, 3.11], "O158": [0.06, -0.68, 3.36], "Al195": [-2.92, 0.72, 3.11], "Si258": [-1.01, -1.38, 4.29], "O151": [-4.04, -0.58, 2.56], "O182": [-2.11, -0.05, 4.58], "O267": [0.39, 2.06, 4.63], "O163": [-3.92, 2.15, 2.61]}}, "change of HSE06's formation energy in a cell of twice the area, eV": -0.2, "higher_forms_without_the_electronic_search": {"r²SCAN": [{"eV_higher": 0.52, "net_spin_moment_mu_B": 1, "new_bonds_angstrom": {"Ga107–O152": 2.05, "Ga140–O152": 1.97, "Ga143–O152": 2.06, "Al195–O270": 1.91, "O266–Al271": 2.17}, "broken_bonds_angstrom": {"O152–Al189": 3.49, "O152–Al195": 5.58, "Al184–O251": 2.65, "O240–Al271": 3.09}}, {"eV_higher": 1.52, "net_spin_moment_mu_B": 1, "new_bonds_angstrom": {"Ga107–Ga137": 2.74, "Ga140–O152": 1.92, "Ga143–O152": 1.99, "Al195–O270": 1.9}, "broken_bonds_angstrom": {"O152–Al189": 2.75, "O152–Al195": 4.9}}, {"eV_higher": 1.95, "net_spin_moment_mu_B": 1, "new_bonds_angstrom": {"Ga143–O154": 2.19}, "broken_bonds_angstrom": {"O154–Al235": 2.74, "O219–Al222": 2.58}}]}}, {"charge": "+1", "formation_energy_eV": {"HSE06": 0.6, "HISS": 0.58, "r²SCAN": 1.35}, "in_HSE06": {"net_spin_moment_mu_B": 0, "atoms": [{"atom": "Ga140", "bonds_angstrom": {"N126": 2.022, "N127": 2.036, "O155": 2.284, "Al189": 2.689}, "bond_angles_degrees": [88.4, 95.4, 97.7, 101.0, 106.8, 154.0], "iao_charge": 0.52, "iao_charge_in_the_clean_stack": 0.93}, {"atom": "Ga137", "bonds_angstrom": {"O152": 1.854, "N123": 1.906, "N121": 1.91, "O155": 1.937}, "bond_angles_degrees": [103.0, 105.8, 108.3, 110.0, 112.9, 115.9], "iao_charge": 0.98, "iao_charge_in_the_clean_stack": 0.92}, {"atom": "Ga107", "bonds_angstrom": {"N98": 1.917, "N95": 1.917, "N92": 1.93, "O155": 1.968}, "bond_angles_degrees": [104.3, 105.0, 110.4, 111.6, 112.2, 112.9], "iao_charge": 0.91, "iao_charge_in_the_clean_stack": 0.85}, {"atom": "Ga143", "bonds_angstrom": {"O158": 1.823, "N129": 1.918, "N125": 1.949, "O155": 2.008}, "bond_angles_degrees": [97.6, 99.6, 108.8, 112.7, 113.1, 124.9], "iao_charge": 1.0, "iao_charge_in_the_clean_stack": 0.95}, {"atom": "O155", "bonds_angstrom": {"Ga137": 1.937, "Ga107": 1.968, "Ga143": 2.008, "Ga140": 2.284}, "bond_angles_degrees": [100.8, 101.3, 108.7, 114.4, 115.1, 115.6], "iao_charge": -0.71, "iao_charge_in_the_clean_stack": -0.84}, {"atom": "Al189", "bonds_angstrom": {"O217": 1.76, "O152": 1.855, "O267": 1.899, "O156": 2.037, "Ga140": 2.689}, "iao_charge": 1.12, "iao_charge_in_the_clean_stack": 1.34}, {"atom": "Al192", "bonds_angstrom": {"O197": 1.707, "O160": 1.809, "O159": 1.833, "O249": 1.974, "O270": 2.105}, "iao_charge": 1.34, "iao_charge_in_the_clean_stack": 1.37}], "distances_across_the_defect_angstrom": {"Ga137–Ga107": 3.17, "Ga140–Ga137": 3.27, "Ga140–Ga143": 3.31, "Ga137–Ga143": 3.33, "Ga107–Ga143": 3.37, "Ga140–Ga107": 3.58}, "new_bonds_angstrom": {"Ga107–O155": 1.97, "Ga137–O155": 1.94, "Ga140–Al189": 2.69, "Ga143–O155": 2.01, "Al192–O249": 1.97, "Al192–O270": 2.11}, "broken_bonds_angstrom": {"O155–Al189": 3.48, "O155–Al192": 6.28}, "largest_move_of_a_host_atom_angstrom": {"within 5 Å": 3.31, "beyond": 1.35}, "localised_orbitals": [{"eV": 0.36, "spin": "both", "filling": 1.0, "share_on_the_near_atoms": 0.78, "largest_shares": {"Ga140": 0.34, "Al189": 0.18, "N127": 0.11}}], "included_correction_for_periodic_images_eV": 0.12, "near_atoms_angstrom": {"O155": [-0.15, -0.03, -0.08], "Ga137": [-1.4, 1.33, 0.5], "Ga143": [-0.43, -1.85, 0.73], "Ga107": [-0.02, 0.02, -2.04], "Ga140": [1.75, 0.62, 1.0], "O152": [-1.46, 1.21, 2.35], "N126": [2.99, -0.61, -0.02], "O158": [0.1, -1.94, 2.47], "N125": [-2.24, -2.21, 0.09], "N98": [-0.47, -1.77, -2.59], "N129": [0.87, -3.06, 0.0], "N95": [1.72, 0.57, -2.63], "N92": [-1.36, 1.3, -2.59], "N123": [-0.88, 3.08, -0.03], "N127": [2.19, 2.34, 0.01], "N121": [-3.16, 0.78, -0.03], "Al189": [0.23, 1.3, 3.11], "O156": [0.59, 3.22, 2.53], "O217": [-0.19, -0.02, 4.19], "O267": [0.45, 2.29, 4.72], "O159": [4.89, 0.31, 2.44], "O160": [4.23, 2.97, 2.35], "O197": [3.25, 1.57, 4.58], "Al192": [4.64, 1.72, 3.59], "O270": [5.77, 0.42, 4.8], "O249": [5.24, 3.4, 4.43]}}, "change of HSE06's formation energy in a cell of twice the area, eV": -0.11, "higher_forms_without_the_electronic_search": {"HSE06": [{"eV_higher": 0.1, "net_spin_moment_mu_B": 0, "new_bonds_angstrom": {"Ga107–O152": 1.96, "Ga137–Al189": 2.61, "Ga140–O152": 1.93, "Ga143–O152": 2.0, "Al195–O270": 1.9, "O266–Al271": 2.2}, "broken_bonds_angstrom": {"O152–Al189": 3.46, "O152–Al195": 5.68, "Al184–O251": 2.59, "O240–Al271": 3.11}}], "r²SCAN": [{"eV_higher": 0.11, "net_spin_moment_mu_B": 0, "new_bonds_angstrom": {"Ga107–O152": 1.97, "Ga137–Al189": 2.6, "Ga140–O152": 1.94, "Ga143–O152": 2.0, "Al195–O270": 1.91, "O266–Al271": 2.18}, "broken_bonds_angstrom": {"O152–Al189": 3.46, "O152–Al195": 5.66, "Al184–O251": 2.62, "O240–Al271": 3.13}}, {"eV_higher": 0.57, "net_spin_moment_mu_B": 0}, {"eV_higher": 0.69, "net_spin_moment_mu_B": 0, "new_bonds_angstrom": {"Ga107–O152": 1.93, "Ga137–O217": 1.87, "Ga140–O152": 1.91, "O158–Al189": 1.72, "Al176–O226": 1.98, "O182–Si258": 1.77, "Al195–O217": 1.81, "O198–Al246": 2.08, "O219–Al232": 1.97, "O266–Al271": 2.03}, "broken_bonds_angstrom": {"Ga143–O158": 3.08, "O152–Al189": 3.43, "O152–Al195": 4.45, "O154–Al235": 2.67, "Al178–O219": 2.94, "O183–Al234": 2.71, "Al184–O251": 2.64, "O217–Si258": 3.25, "O240–Al271": 3.35}}, {"eV_higher": 0.89, "net_spin_moment_mu_B": 0, "new_bonds_angstrom": {"Ga107–Ga140": 2.52, "Ga137–O155": 1.98, "Al192–O249": 1.99, "Al192–O270": 2.09}, "broken_bonds_angstrom": {"O155–Al192": 4.98}}, {"eV_higher": 1.09, "net_spin_moment_mu_B": 0, "new_bonds_angstrom": {"Ga107–Ga137": 2.48, "Ga140–O152": 1.98, "Al195–O270": 1.9}, "broken_bonds_angstrom": {"O152–Al195": 4.54, "O219–Al222": 2.61}}]}}, {"charge": "0", "formation_energy_eV": {"HSE06": 3.98, "HISS": 4.5, "r²SCAN": 4.04}, "in_HSE06": {"net_spin_moment_mu_B": 1, "atoms": [{"atom": "Ga140", "bonds_angstrom": {"O155": 1.899, "N126": 1.933, "N127": 2.013}, "bond_angles_degrees": [93.8, 104.6, 116.4], "iao_charge": 0.68, "iao_charge_in_the_clean_stack": 0.93}, {"atom": "Ga137", "bonds_angstrom": {"O152": 1.898, "N123": 1.943, "N121": 1.947, "Ga107": 2.824}, "bond_angles_degrees": [97.6, 98.3, 98.5, 106.3, 111.5, 143.2], "iao_charge": 0.68, "iao_charge_in_the_clean_stack": 0.92}, {"atom": "Ga107", "bonds_angstrom": {"N92": 1.949, "N95": 1.957, "N98": 1.958, "Ga137": 2.824}, "bond_angles_degrees": [76.2, 105.9, 110.4, 110.6, 122.1, 125.9], "iao_charge": 0.62, "iao_charge_in_the_clean_stack": 0.85}, {"atom": "Ga143", "bonds_angstrom": {"O158": 1.84, "N129": 1.942, "N125": 2.056}, "bond_angles_degrees": [98.3, 106.4, 120.7], "iao_charge": 0.74, "iao_charge_in_the_clean_stack": 0.95}], "distances_across_the_defect_angstrom": {"Ga137–Ga107": 2.82, "Ga140–Ga143": 3.01, "Ga140–Ga137": 3.07, "Ga140–Ga107": 3.11, "Ga137–Ga143": 3.3, "Ga107–Ga143": 3.48}, "largest_move_of_a_host_atom_angstrom": {"within 5 Å": 0.4, "beyond": 0.1}, "hirshfeld_spins": {"Ga143": 0.2, "Ga107": 0.15, "Ga140": 0.12, "Ga137": 0.11}, "hyperfine_couplings_MHz": [{"atom": "Ga143", "isotope": "Ga-69", "isotropic": 1238.0, "principal_values": [1190.0, 1194.4, 1329.5]}, {"atom": "Ga107", "isotope": "Ga-69", "isotropic": 772.3, "principal_values": [730.4, 734.0, 852.4]}, {"atom": "Ga137", "isotope": "Ga-69", "isotropic": 509.2, "principal_values": [478.3, 482.0, 567.3]}, {"atom": "Ga140", "isotope": "Ga-69", "isotropic": 466.7, "principal_values": [436.5, 444.6, 519.0]}], "localised_orbitals": [{"eV": 0.06, "spin": "down", "filling": 1.0, "share_on_the_near_atoms": 0.75, "largest_shares": {"Ga140": 0.12, "Ga137": 0.12, "Ga107": 0.08, "Ga143": 0.06}}, {"eV": 2.11, "spin": "up", "filling": 1.0, "share_on_the_near_atoms": 0.87, "largest_shares": {"Ga143": 0.18, "Ga107": 0.14, "Ga140": 0.12, "Ga137": 0.11}}, {"eV": 3.43, "spin": "down", "filling": 0.0, "share_on_the_near_atoms": 0.84, "largest_shares": {"Ga143": 0.18, "Ga107": 0.14, "Ga140": 0.12, "Ga137": 0.11}}, {"eV": 3.88, "spin": "up", "filling": 0.0, "share_on_the_near_atoms": 0.48, "largest_shares": {"Ga140": 0.12, "Ga143": 0.1, "N125": 0.05, "Ga137": 0.04}}, {"eV": 4.25, "spin": "up", "filling": 0.0, "share_on_the_near_atoms": 0.4, "largest_shares": {"Ga137": 0.08, "Ga140": 0.06, "Ga107": 0.05, "Ga143": 0.05}}], "included_correction_for_periodic_images_eV": 0.0, "near_atoms_angstrom": {"Ga137": [-1.27, 1.23, 0.34], "Ga140": [1.68, 0.42, 0.59], "Ga107": [-0.06, 0.12, -1.96], "Ga143": [-0.26, -1.86, 0.89], "O152": [-1.35, 1.09, 2.23], "N125": [-2.14, -2.19, 0.14], "N98": [-0.44, -1.71, -2.56], "N127": [2.14, 2.27, -0.06], "N126": [3.07, -0.71, -0.13], "O155": [1.84, 0.89, 2.43], "N95": [1.72, 0.55, -2.65], "N121": [-3.12, 0.77, -0.06], "N123": [-0.9, 3.1, -0.05], "N129": [0.92, -3.13, 0.01], "N92": [-1.39, 1.36, -2.68], "Al189": [0.23, 1.27, 3.18], "O158": [0.15, -2.29, 2.63]}}, "change of HSE06's formation energy in a cell of twice the area, eV": -0.02}, {"charge": "−1", "formation_energy_eV": {"HSE06": 6.75, "HISS": 7.76, "r²SCAN": 6.23}, "in_HSE06": {"net_spin_moment_mu_B": 0, "atoms": [{"atom": "Ga140", "bonds_angstrom": {"O155": 1.915, "N126": 1.953, "N127": 2.141, "Ga143": 2.641}, "bond_angles_degrees": [88.7, 98.4, 98.8, 104.7, 118.8, 149.4], "iao_charge": 0.61, "iao_charge_in_the_clean_stack": 0.93}, {"atom": "Ga137", "bonds_angstrom": {"O152": 1.941, "N121": 1.968, "N123": 1.97, "Ga107": 2.594}, "bond_angles_degrees": [96.2, 100.9, 102.1, 102.6, 109.9, 143.1], "iao_charge": 0.62, "iao_charge_in_the_clean_stack": 0.92}, {"atom": "Ga107", "bonds_angstrom": {"N92": 1.983, "N98": 2.001, "N95": 2.006, "Ga137": 2.594}, "bond_angles_degrees": [80.0, 100.5, 108.2, 109.2, 125.2, 128.7], "iao_charge": 0.54, "iao_charge_in_the_clean_stack": 0.85}, {"atom": "Ga143", "bonds_angstrom": {"O158": 1.868, "N129": 1.971, "N125": 2.248, "Ga140": 2.641}, "bond_angles_degrees": [97.4, 99.2, 99.3, 106.8, 111.9, 134.1], "iao_charge": 0.64, "iao_charge_in_the_clean_stack": 0.95}], "distances_across_the_defect_angstrom": {"Ga137–Ga107": 2.59, "Ga140–Ga143": 2.64, "Ga140–Ga137": 3.11, "Ga140–Ga107": 3.15, "Ga137–Ga143": 3.26, "Ga107–Ga143": 3.43}, "new_bonds_angstrom": {"Ga107–Ga137": 2.59, "Ga140–Ga143": 2.64}, "largest_move_of_a_host_atom_angstrom": {"within 5 Å": 0.56, "beyond": 0.16}, "localised_orbitals": [{"eV": 0.25, "spin": "both", "filling": 1.0, "share_on_the_near_atoms": 0.61, "largest_shares": {"Ga140": 0.09, "N127": 0.07, "Ga137": 0.06, "Ga143": 0.06}}, {"eV": 2.19, "spin": "both", "filling": 1.0, "share_on_the_near_atoms": 0.83, "largest_shares": {"Ga143": 0.15, "Ga107": 0.15, "Ga137": 0.13, "Ga140": 0.12}}, {"eV": 4.71, "spin": "both", "filling": 0.0, "share_on_the_near_atoms": 0.39, "largest_shares": {"Ga143": 0.08, "Ga140": 0.08, "N125": 0.04, "Ga137": 0.03}}, {"eV": 5.07, "spin": "both", "filling": 0.0, "share_on_the_near_atoms": 0.49, "largest_shares": {"Ga107": 0.1, "Ga137": 0.1, "Ga140": 0.05, "O152": 0.04}}], "included_correction_for_periodic_images_eV": 0.11, "near_atoms_angstrom": {"Ga137": [-1.25, 1.19, 0.23], "Ga140": [1.67, 0.24, 0.71], "Ga107": [-0.13, 0.16, -1.88], "Ga143": [-0.05, -1.75, 0.97], "O152": [-1.32, 1.07, 2.16], "N125": [-2.1, -2.17, 0.15], "N127": [2.12, 2.2, -0.03], "N98": [-0.43, -1.7, -2.55], "N95": [1.68, 0.54, -2.64], "N126": [3.13, -0.74, -0.12], "N123": [-0.92, 3.11, -0.07], "N121": [-3.15, 0.78, -0.08], "O155": [1.9, 0.91, 2.49], "N129": [0.96, -3.16, 0.02], "N92": [-1.43, 1.39, -2.74], "Al189": [0.24, 1.26, 3.15], "O158": [0.17, -2.43, 2.7]}}, "change of HSE06's formation energy in a cell of twice the area, eV": -0.02, "higher_forms_without_the_electronic_search": {"r²SCAN": [{"eV_higher": 0.47, "net_spin_moment_mu_B": 0, "new_bonds_angstrom": {"Ga107–Ga140": 2.64, "Ga137–Ga143": 2.76}}, {"eV_higher": 0.76, "net_spin_moment_mu_B": 0, "new_bonds_angstrom": {"Ga107–Ga143": 2.74, "Ga137–Ga140": 2.66}}]}}, {"charge": "−2", "formation_energy_eV": {"HSE06": 11.1, "HISS": 12.8}, "in_HSE06": {"net_spin_moment_mu_B": 1, "atoms": [{"atom": "Ga140", "bonds_angstrom": {"O155": 1.954, "N126": 1.983, "N127": 2.112, "Ga143": 2.751}, "bond_angles_degrees": [91.5, 95.7, 99.6, 102.3, 114.8, 152.8], "iao_charge": 0.52, "iao_charge_in_the_clean_stack": 0.93}, {"atom": "Ga137", "bonds_angstrom": {"O152": 1.951, "N121": 2.017, "N123": 2.021, "Ga107": 2.541}, "bond_angles_degrees": [94.7, 99.3, 100.3, 101.7, 105.2, 150.0], "iao_charge": 0.57, "iao_charge_in_the_clean_stack": 0.92}, {"atom": "Ga107", "bonds_angstrom": {"N92": 1.995, "N98": 2.007, "N95": 2.026, "Ga137": 2.541}, "bond_angles_degrees": [82.8, 100.9, 106.5, 108.7, 125.3, 127.6], "iao_charge": 0.52, "iao_charge_in_the_clean_stack": 0.85}, {"atom": "Ga143", "bonds_angstrom": {"O158": 1.921, "N129": 2.016, "N125": 2.326, "Ga140": 2.751}, "bond_angles_degrees": [93.4, 97.2, 98.2, 106.7, 114.9, 134.5], "iao_charge": 0.52, "iao_charge_in_the_clean_stack": 0.95}], "distances_across_the_defect_angstrom": {"Ga137–Ga107": 2.54, "Ga140–Ga143": 2.75, "Ga140–Ga137": 2.93, "Ga137–Ga143": 3.09, "Ga140–Ga107": 3.12, "Ga107–Ga143": 3.42}, "new_bonds_angstrom": {"Ga107–Ga137": 2.54, "Ga140–Ga143": 2.75}, "largest_move_of_a_host_atom_angstrom": {"within 5 Å": 0.62, "beyond": 0.2}, "hirshfeld_spins": {"Ga143": 0.16, "Ga140": 0.15, "Ga137": 0.08, "N125": 0.06}, "hyperfine_couplings_MHz": [{"atom": "Ga143", "isotope": "Ga-69", "isotropic": 1932.7, "principal_values": [1898.8, 1916.9, 1982.4]}, {"atom": "Ga140", "isotope": "Ga-69", "isotropic": 1688.7, "principal_values": [1652.8, 1665.9, 1747.6]}, {"atom": "N125", "isotope": "N-14", "isotropic": 84.9, "principal_values": [83.2, 83.4, 88.1]}, {"atom": "Ga137", "isotope": "Ga-69", "isotropic": -36.4, "principal_values": [-52.6, -42.8, -13.9]}], "localised_orbitals": [{"eV": 0.67, "spin": "down", "filling": 1.0, "share_on_the_near_atoms": 0.63, "largest_shares": {"N125": 0.1, "Ga137": 0.07, "Ga140": 0.07, "N127": 0.06}}, {"eV": 2.7, "spin": "up", "filling": 1.0, "share_on_the_near_atoms": 0.83, "largest_shares": {"Ga143": 0.17, "Ga107": 0.15, "Ga137": 0.11, "Ga140": 0.11}}, {"eV": 2.83, "spin": "down", "filling": 1.0, "share_on_the_near_atoms": 0.83, "largest_shares": {"Ga143": 0.18, "Ga107": 0.14, "Ga140": 0.13, "Ga137": 0.11}}, {"eV": 4.12, "spin": "up", "filling": 1.0, "share_on_the_near_atoms": 0.67, "largest_shares": {"Ga140": 0.15, "Ga143": 0.15, "N125": 0.07, "Ga137": 0.07}}, {"eV": 5.0, "spin": "down", "filling": 0.0, "share_on_the_near_atoms": 0.42, "largest_shares": {"Ga140": 0.09, "Ga143": 0.09, "N125": 0.04, "Ga137": 0.04}}], "included_correction_for_periodic_images_eV": 0.44, "near_atoms_angstrom": {"Ga137": [-1.18, 1.1, 0.26], "Ga140": [1.63, 0.38, 0.69], "Ga107": [-0.15, 0.14, -1.86], "Ga143": [-0.13, -1.71, 1.01], "O152": [-1.33, 1.11, 2.2], "N98": [-0.46, -1.71, -2.57], "N125": [-2.22, -2.23, 0.12], "N127": [2.17, 2.29, -0.04], "N126": [3.08, -0.7, -0.11], "N95": [1.67, 0.55, -2.64], "N123": [-0.91, 3.07, -0.07], "N121": [-3.15, 0.77, -0.06], "N129": [0.92, -3.12, 0.03], "O155": [1.95, 0.94, 2.53], "Al189": [0.27, 1.25, 3.13], "N92": [-1.44, 1.39, -2.75], "O158": [0.22, -2.47, 2.73]}}}, {"charge": "−3", "formation_energy_eV": {"HSE06": 15.51, "HISS": 17.62, "r²SCAN": 13.68}, "in_HSE06": {"net_spin_moment_mu_B": 0, "atoms": [{"atom": "Ga140", "bonds_angstrom": {"O155": 1.968, "N127": 2.006, "N126": 2.012, "Ga137": 2.478}, "bond_angles_degrees": [99.8, 102.9, 105.8, 106.6, 110.6, 127.6], "iao_charge": 0.54, "iao_charge_in_the_clean_stack": 0.93}, {"atom": "Ga137", "bonds_angstrom": {"O152": 2.027, "Ga143": 2.47, "Ga140": 2.478, "Ga107": 2.495}, "bond_angles_degrees": [79.8, 82.6, 87.0, 99.3, 101.0, 173.7], "iao_charge": 0.16, "iao_charge_in_the_clean_stack": 0.92}, {"atom": "Ga107", "bonds_angstrom": {"N92": 1.997, "N98": 2.031, "N95": 2.05, "Ga137": 2.495}, "bond_angles_degrees": [96.3, 102.7, 105.1, 107.3, 119.3, 124.1], "iao_charge": 0.48, "iao_charge_in_the_clean_stack": 0.85}, {"atom": "Ga143", "bonds_angstrom": {"O158": 1.96, "N129": 2.037, "N125": 2.158, "Ga137": 2.47}, "bond_angles_degrees": [88.2, 93.4, 101.4, 123.6, 124.4, 127.0], "iao_charge": 0.55, "iao_charge_in_the_clean_stack": 0.95}, {"atom": "N121", "bonds_angstrom": {"Ga148": 1.894, "Ga136": 1.905, "Ga106": 1.914}, "bond_angles_degrees": [107.4, 110.4, 112.5], "iao_charge": -0.88, "iao_charge_in_the_clean_stack": -0.87}, {"atom": "N123", "bonds_angstrom": {"Ga138": 1.877, "Ga141": 1.892, "Ga108": 1.896}, "bond_angles_degrees": [108.6, 109.2, 112.0], "iao_charge": -0.88, "iao_charge_in_the_clean_stack": -0.86}], "distances_across_the_defect_angstrom": {"Ga137–Ga143": 2.47, "Ga140–Ga137": 2.48, "Ga137–Ga107": 2.49, "Ga140–Ga107": 3.19, "Ga140–Ga143": 3.27, "Ga107–Ga143": 3.42}, "new_bonds_angstrom": {"Ga107–Ga137": 2.49, "Ga137–Ga140": 2.48, "Ga137–Ga143": 2.47}, "broken_bonds_angstrom": {"N121–Ga137": 2.38, "N123–Ga137": 2.51}, "largest_move_of_a_host_atom_angstrom": {"within 5 Å": 0.88, "beyond": 0.34}, "localised_orbitals": [{"eV": 3.42, "spin": "both", "filling": 1.0, "share_on_the_near_atoms": 0.83, "largest_shares": {"Ga107": 0.21, "Ga137": 0.15, "Ga143": 0.14, "N92": 0.06}}, {"eV": 3.65, "spin": "both", "filling": 1.0, "share_on_the_near_atoms": 0.83, "largest_shares": {"Ga140": 0.19, "Ga137": 0.17, "Ga143": 0.13, "N125": 0.07}}], "included_correction_for_periodic_images_eV": 1.05, "near_atoms_angstrom": {"Ga137": [-0.8, 0.62, 0.48], "Ga107": [-0.14, 0.11, -1.87], "Ga140": [1.67, 0.68, 0.7], "Ga143": [-0.47, -1.78, 0.96], "O152": [-1.37, 1.25, 2.32], "N126": [3.0, -0.62, -0.08], "N129": [0.82, -3.05, 0.03], "N98": [-0.49, -1.74, -2.62], "N123": [-0.87, 3.08, -0.07], "N121": [-3.13, 0.72, -0.03], "N95": [1.69, 0.58, -2.68], "N127": [2.25, 2.43, -0.08], "N125": [-2.35, -2.34, 0.06], "Al189": [0.3, 1.27, 3.06], "N92": [-1.42, 1.36, -2.74], "O155": [2.05, 1.0, 2.6], "O158": [0.19, -2.46, 2.67], "Ga141": [0.82, 3.57, 0.6], "Ga106": [-3.1, 0.79, -1.94], "Ga108": [-0.91, 3.07, -1.97], "Ga136": [-3.62, -1.0, 0.62], "Ga148": [-4.35, 2.03, 0.57], "Ga138": [-2.16, 4.29, 0.55]}}, "change of HSE06's formation energy in a cell of twice the area, eV": -0.1}], "to_add_to_HSE06's_formation_energies_eV": {"with N from GaN that is in equilibrium with the element Ga": -1.12}, "charges_tried_and_not_held": {"r²SCAN": {"−2": "an electron lay in the stack's own empty states, wholly or in part", "−4": "an electron lay in the stack's own empty states, wholly or in part"}}, "agreement_of_the_functionals": {"formation_energies_of_one_sign": "6 of 7"}, "run_times": ["r²SCAN relaxation in our DFT code, 58 runs (274 to 275 atoms): 99 to 2,020 s each on 16 vCPUs (AMD EPYC, AMD EPYC 9755, AMD EPYC 9R45, Intel Xeon, Intel Xeon 6975P-C).", "search of the defect's forms with the learned potential PET-MAD, 2 runs (274 atoms): 190 to 286 s each on 16 vCPUs (Intel Xeon).", "r²SCAN single point with a search for lower states in our DFT code, 10 runs (274 to 275 atoms): 134 to 938 s each on 16 vCPUs (AMD EPYC, Intel Xeon).", "r²SCAN rough single points on the proposed forms in our DFT code, 8 runs (274 atoms): 97 to 222 s each on 16 vCPUs (AMD EPYC, AMD EPYC 9755, Intel Xeon).", "relaxations with a learned potential, and not DFT, 12 runs (274 atoms): 9 to 18 s each on one shared H100.", "HSE06 relaxation in our DFT code (275 atoms): 426 s on 16 vCPUs (AMD EPYC).", "HSE06 single point with a search for lower states in our DFT code (275 atoms): 43 s on one H200.", "HSE06 relaxation in our DFT code, 16 runs (274 to 549 atoms): 19 to 114 s each on one H100.", "HSE06 single point with a search for lower states in our DFT code, 15 runs (274 atoms): 679 to 2,509 s each on 32 vCPUs (AMD EPYC, Intel Xeon).", "r²SCAN single point with a search for lower states in our DFT code (274 atoms): 13 s on one H100.", "HISS single point with a search for lower states in our DFT code, 7 runs (274 atoms): 843 to 1,875 s each on 32 vCPUs (AMD EPYC, AMD EPYC 9755, Intel Xeon).", "HISS single point with a search for lower states in our DFT code (275 atoms): 75 s on one H100.", "TASK single point with a search for lower states in our DFT code, 8 runs (274 to 275 atoms): 131 to 837 s each on 16 vCPUs (AMD EPYC, Intel Xeon).", "HSE06 relaxation in our DFT code (550 atoms): 34 s on one H200."]}